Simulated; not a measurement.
{"formula": "MgAl2TiO6", "space_group": "R3", "property": "point defect", "of": {"defect": "Ti vacancy"}, "method": {"name": "HSE06 supercell at one k-point, with the atoms held where r²SCAN left them after a search in PBEsol, and corrected for its size", "program": "VASP 6.6.1, with our DFT code for the band gap and the permittivities, and pydefect 0.10.1 for the correction", "known_error": "This sort of defect wasn't checked systematically, but donors' levels deeper than 0.1 eV were 0.3 eV from measured ones on average, and anion vacancies' 0.5 eV; it binds localised holes less deeply than our study in r²SCAN, by up to 2 eV in the widest gaps."}, "notes": ["Charges from +4 to −4 were calculated, in a supercell of 80 atoms whose images lie 9.8 Å apart. There, at one mean-value k-point, away from Γ, VASP relaxed 66 defect structures with PBEsol, and then, with r²SCAN, the best at each charge that the defect held. A relaxation stops, often at its first step in the second functional, once it is predicted to gain under 4 meV more in the first or 8 meV in the second, and that gain is counted. One that runs out of steps may have up to 50 meV left. The size correction (after Kumagai and Oba) uses a static permittivity of 13.8 to 15.0 by axis.", "Only the nearest neighbours are listed, so longer bonds may be left out.", "In such a compound of Ti, HSE06's gap may be too wide as well as too narrow, and the levels' depths err with it.", "The remaining notes are on the crystal's structure and ground state.", "In a wide-gap oxide of Ti, V, Nb, Ta, Mo or W, the gap in r²SCAN is typically 0 to 15% below the measured edge of absorption, by our tests."], "caution": "Some of these results are doubtful; see the notes after them.", "values": {"host_band_gap_eV": 5.24, "stable_charges": null, "transition_levels": [{"charges": "0/-3", "above_valence_band_eV": null, "below_conduction_band_eV": null}, {"charges": "-3/-4", "above_valence_band_eV": 2.74, "below_conduction_band_eV": 2.5}]}, "structure": {"cell": {"a": 4.918, "c": 13.263}, "sites": [["Mg", "3a", 0, 0, 0], ["Al", "3a", 0, 0, 0.2132], ["Al", "3a", 0, 0, 0.7088], ["Ti", "3a", 0, 0, 0.5036], ["O", "9b", 0.03, 0.3474, 0.7814], ["O", "9b", 0.0552, 0.7004, 0.2782]], "relaxed_in": "r²SCAN", "starting_structure": "a calculated one from the Alexandria database"}, "ground_state": {"method": "r²SCAN", "program": "our DFT code", "energy_above_hull_meV_per_atom": 46, "magnetic_order": "none"}, "notes_on_the_results": {"notes": ["VASP then ran HSE06 on three of the defect's structures and on the perfect cell, with the atoms held. Those are the states that were stable in r²SCAN or might become so, and the hybrid hasn't tested any other charge. The valence-band top is the perfect cell's highest level, moved by r²SCAN's step from its k-point to the true top, and the gap of 5.2 eV is HSE06's by our DFT code.", "As the Fermi level rises through the gap, the defect's charge seems to go from 0 to −3, then −4. (0/−3) isn't settled: at a charge of −1, a further hole may well be held like the one before it, but this method can't show by how much. The charge of 0 may not be stable at all, since the state at a charge of −2 may lie lower. (−3/−4) lies 2.74 eV above the valence-band top and 2.50 eV below the conduction-band bottom. No positive state was found to be stable in the gap.", "Counting from the valence-band top, the study from r²SCAN's energies, in the same gap, has (0/−3) unsettled at 1.96 eV; (−3/−4) at 3.39 eV. That study's energy at a charge of −3 isn't plain r²SCAN's, whose self-interaction tends to spread a carrier. The trapped hole's energy is taken from its orbital, as calculated in the same structure without that carrier. Not all of that study's levels are settled.", "At a charge of −4, its 6 nearest O (at first 1.90 to 2.04 Å away) move about 0.2 Å outwards. At a charge of −3, with one unpaired electron and 78% of the atoms' spin on one O, its 6 nearest O (at first 1.90 to 2.04 Å away) move about 0.2 Å outwards. At a charge of 0, one O atom nearby moves 1.8 Å, into the empty site, and then has 2 O at 1.43 to 1.50 Å.", "At a charge of 0, HSE06 leaves a force of 0.9 eV/Å, net of any in the perfect cell, on an atom, so that state might gain up to some tenths of an eV by relaxing. With self-interaction taken out, the study in r²SCAN traps a hole 3.39 eV from the valence-band top, at a charge of −3. Methods can differ by half an eV or more on such a carrier, even on one structure.", "At a charge of −2 or above, the vacancy's holes can bond the anions around it in many ways. So further starting structures brought those anions together, or moved one towards the empty site. The most promising new structures, if any, were also relaxed in r²SCAN, and count where it finds them clearly lower. A still lower one isn't ruled out. At a charge of +1, r²SCAN's own state would be stable. It is left out, since this method can't put a further hole's energy on the same footing as the trapped first one's, so the defect may well turn positive.", "These further numbers aren't settled. By HSE06's own states, at 0, −3 and −4, (0/−3) lies 2.24 eV above the valence-band top.", "The study in r²SCAN has these doubts, which the hybrid hasn't tested. With the Fermi level at the conduction-band bottom, Al on Ti's site and a distant vacancy of Al together cost 3.3 eV less, so there this vacancy may turn into such a pair."]}, "run_times": {"this_property": ["Our DFT code, r²SCAN single point (10 atoms, 100 k-points): 6 s on 4 vCPUs (Intel Xeon).", "Our DFT code, HSE06 single point with band energies (10 atoms, 4×4×4 k-mesh, bands at 2 k-points): 18 s on 16 vCPUs (Intel Xeon).", "Our DFT code, r²SCAN single point with band energies (10 atoms, 6×6×6 k-mesh, bands at 4 k-points): 11 s on 4 vCPUs (Intel Xeon).", "Our DFT code, r²SCAN DFPT Γ-point phonons, permittivity and Born charges with their ground state (10 atoms, 100 k-points, further k-points of its own for the field's response): 15 s on 16 vCPUs (Intel Xeon).", "pydefect, finite-size charge corrections, 73 runs: 2 to 3 s each on 4 vCPUs, summing to 2.7 min.", "Its runs, timed or not, include those on the perfect crystal, and the semilocal search for the defect's structures."]}}